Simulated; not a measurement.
{"formula": "ZnSe", "space_group": "F-43m", "property": "point defect", "of": {"defect": "interstitial Ti"}, "method": {"name": "DD-RSH-CAM supercell at one k-point, with the atoms relaxed from where r²SCAN left them after a search in PBEsol, and corrected for its size, with r²SCAN's changes of energy in a larger supercell of 128 atoms", "program": "Our DFT code for the hybrid's energies, with VASP 6.6.1 for the search and the defect's orbitals, our DFT code for the band gap and the permittivities, and pydefect 0.10.1 for the correction", "known_error": "Only four levels of V to Ni in semiconductors were checked, which were 0.5 eV from measured ones on average and up to 1.2; those tests had no larger supercell and no relaxation in the hybrid. This method failed a later check on impurities of many sorts, though it would have passed without the cases in Ge. It missed 6 of 24 measured levels, and we allowed at most a fifth. With each missed one put at a band edge, it was off by 19% of the gap on average, and a guess of mid-gap by 28%. That leaves out 82 more, which it hadn't settled or hadn't been run for. Of the 17 in hosts other than Ge it missed 3, and was off by 14%, against that guess's 25%. Those checks against measurement, and any on this hybrid's levels in the notes, took its energies from VASP, and weren't repeated with our DFT code's, which are used here."}, "notes": ["Each charge's spin was chosen at a k-point that splits degenerate levels, and in PBEsol unless another came close there, so a higher one may be the true one. Only its likeliest places were calculated, so a lower one may have been missed. Only the nearest neighbours are listed, so longer bonds may be left out.", "The remaining notes are on the crystal's structure and ground state.", "The gap in r²SCAN is typically 20 to 30% too narrow, by our tests."], "caution": "Some of these results are doubtful; see the notes after them.", "structure": {"cell": {"a": 5.666}, "sites": [["Zn", "4a", 0, 0, 0], ["Se", "4c", 0.25, 0.25, 0.25]], "relaxed_in": "r²SCAN", "starting_structure": "a measured one from the Crystallography Open Database"}, "values": {"host_band_gap_eV": 3.06, "stable_charges": [3, 2, 1, 0], "further_charges_may_be_stable": true, "transition_levels": [{"charges": "+3/+2", "above_valence_band_eV": 0.24, "below_conduction_band_eV": 2.82}, {"charges": "+2/+1", "above_valence_band_eV": 2.14, "below_conduction_band_eV": 0.91}, {"charges": "+1/0", "above_valence_band_eV": null, "below_conduction_band_eV": null}], "capture_of_a_carrier": {"charge_before": 1, "captures": "hole", "zero_phonon_line_eV": 2.14, "relaxation_energy_eV": 0.27, "mean_phonon_energy_meV": 26, "huang_rhys_factor": null, "classical_barrier_to_nonradiative_capture_eV": null, "emission_peak_if_radiative_eV": 1.88, "emission_width_at_300_K_eV": 0.29}}, "ground_state": {"method": "r²SCAN", "program": "our DFT code", "energy_above_hull_meV_per_atom": 0, "magnetic_order": "none"}, "notes_on_the_results": {"notes": ["Charges from +4 to −2 were calculated, in a supercell of 54 atoms whose images lie 12.0 Å apart. There, at one mean-value k-point, away from Γ, VASP relaxed 27 defect structures with PBEsol, and then, with r²SCAN, the best at each charge that the defect held. A relaxation stops, often at its first step in the second functional, once it is predicted to gain under 4 meV more in the first or 8 meV in the second, and that gain is counted. One that runs out of steps may have up to 50 meV left. The size correction (after Kumagai and Oba) uses a static permittivity of 9.5.", "VASP then relaxed the perfect cell and nine of the defect's structures in DD-RSH-CAM, on the same lattice. The perfect cell's atoms hardly moved. The valence-band top is the perfect cell's highest level, moved by r²SCAN's step from its k-point to the true top, and the gap of 3.1 eV is DD-RSH-CAM's by our DFT code. DD-RSH-CAM's share of exact exchange falls from 100% at short range to 16% at long range, which is the inverse of the crystal's electronic permittivity, and is half way between at 0.4 Å. Our DFT code then relaxed each of VASP's DD-RSH-CAM supercells further, with its own PAW files, starting from VASP's spins, and sought no other spin. The hybrid's structures, energies and forces, the potentials for its size corrections and the perfect cell's moves, gain and levels are all our DFT code's. VASP's runs give only the shapes and heights of the defect's orbitals, which decide whether a state counts, and the atoms' shares of the spin.", "With r²SCAN, VASP also relaxed the states that are stable or nearly so in a larger supercell, of 128 atoms whose images lie 16.0 Å apart, and corrected them likewise. That changed their energies by −0.23 eV at +4, −0.10 eV at +3, −0.04 eV at +2 and −0.01 eV at +1. DD-RSH-CAM wasn't run in that cell, and its energies at those charges are given the same changes. A still larger cell might move a level by up to as much again, either way.", "As the Fermi level rises through the gap, the defect's charge goes from +3 to +2, then +1, then 0. (+3/+2) lies 0.24 eV above the valence-band top and 2.82 eV below the conduction-band bottom. (+2/+1) lies 2.14 eV above the valence-band top and 0.91 eV below the conduction-band bottom. (+1/0) isn't settled: at a charge of 0, a further electron may well be held like the one before it, but this method can't show by how much. It isn't known whether the defect can turn negative.", "Counting from the valence-band top, the study from r²SCAN's energies, in HSE06's gap of 2.4 eV, has (+4/+3) at 0.17 eV; (+3/+2) at 0.23 eV; (+2/+1) at 1.41 eV; (+1/0) not settled. That puts (+4/+3) 2.24 eV, (+3/+2) 2.19 eV and (+2/+1) 1.01 eV below HSE06's conduction-band bottom. That study's figures are by VASP.", "At a charge of +3, with one unpaired electron and 97% of the atoms' spin on one Ti, it has 4 Se at 2.43 to 2.46 Å. At a charge of +2, with two unpaired electrons and 97% of the atoms' spin on one Ti, it has 4 Zn at 2.72 to 2.77 Å and 6 Se at 2.75 to 2.79 Å. At a charge of +1, with three unpaired electrons and 89% of the atoms' spin on one Ti, it has 4 Zn at 2.68 Å and 6 Se at 2.81 Å.", "At a charge of +1 the defect can capture a hole from the valence-band top, which frees 2.14 eV. The atoms then move, and give 0.27 eV to phonons, so the emission peaks at 1.88 eV. Of that relaxation, 0.11 eV is the correction for the cell's size, mostly for the ions' polarisation beyond it. The motion and its forces are only those within the cell. By the forces that set off that motion, the phonons' mean energy is 26 meV. That makes the band 0.20 eV wide at half its height in the cold, and 0.29 eV at 300 K. The classical barrier to capture and the Huang–Rhys factor are too sensitive to the small forces that were left on the initial structure to be given. Any error in DD-RSH-CAM's gap passes into these energies. Stiff modes rule the phonons' mean energy, so a Huang–Rhys factor made from it would be a lower bound. This isn't the light of a transition within Ti's own d or f shells, which wasn't calculated. This hybrid's light wasn't checked against measurement.", "Where Ti has a partly filled d or f shell, its levels are less sure, since its starting structures and spins come from semilocal functionals, and a hybrid too can misplace such a shell. That near the valence-band top, and at so high a charge, (+3/+2) may not lie in the gap at all, given the error of the correction for the cell's size.", "These further numbers aren't settled. Another state at a charge of 0 isn't counted, since some of the charge is in a band. If it is counted, then by DD-RSH-CAM's own states, at +4, +3, +2, +1, 0, −1 and −2, (+1/0) lies 0.70 eV inside the conduction band. The energy of so spread an electron depends on the cell. At its one k-point, the perfect crystal's lowest empty level lies 1.19 eV above the conduction-band bottom, and the electron gains up to 0.26 eV by exchange with itself.", "The functionals r²SCAN, HSE06 and DD-RSH-CAM agree that this defect can turn positive (a donor level), but not on its charges: in r²SCAN it is stable at a charge of +4, +3, +2, +1 and 0; in HSE06 and DD-RSH-CAM at +3, +2, +1 and 0. A level counts here however deep it is, and needn't dope the crystal. Further charges may be stable in each. Of the levels that can be compared, (+2/+1) differs most: r²SCAN, HSE06 and DD-RSH-CAM put it 58%, 66% and 70% of the way up their gaps, and differ by 12% of the gap. Levels that aren't settled in r²SCAN, HSE06 or DD-RSH-CAM are left out of this comparison, and the functionals may differ more on those. These results aren't independent: each hybrid starts from r²SCAN's structures and spins and tries no other charge, and r²SCAN takes HSE06's band edges. For r²SCAN this comparison takes VASP's results."]}, "run_times": {"this_property": ["Our DFT code, r²SCAN DFPT permittivity and Born charges with their ground state (2 atoms, 7×7×7 k-mesh, 10×10×10 k-mesh for the density and further k-points of its own for the field's response): 10 s on 4 vCPUs (Intel Xeon).", "Our DFT code, RPA@r²SCAN dielectric matrix at one q-point with its ground state (2 atoms, 2×2×2 k-mesh, 408 empty bands, 150 eV screening cutoff): 2 s on 4 vCPUs (AMD EPYC).", "Our DFT code, DD-RSH-CAM single point (2 atoms, 6×6×6 k-mesh): 6 s on 16 vCPUs (AMD EPYC).", "Our DFT code, r²SCAN single point (2 atoms, 6×6×6 k-mesh): 4 s on 4 vCPUs (Intel Xeon).", "Our DFT code, HSE06 single point (2 atoms, 6×6×6 k-mesh): 4 s on 16 vCPUs (Intel Xeon).", "Our DFT code, r²SCAN single point with band energies (2 atoms, 7×7×7 k-mesh, bands at 4 k-points): 4 s on 4 vCPUs (Intel Xeon).", "Our DFT code, r²SCAN DFPT Γ-point phonons, permittivity and Born charges with their ground state (2 atoms, 7×7×7 k-mesh, 10×10×10 k-mesh for the density and further k-points of its own for the field's response): 21 s on 4 vCPUs (Intel Xeon).", "pydefect, finite-size charge corrections, 50 runs: 1 to 4 s each on 4 vCPUs, summing to 1.9 min.", "Our DFT code, DD-RSH-CAM single point of a supercell, 2 runs (1 k-point): 2.5 min (54 atoms) and 6.8 min (55 atoms, spin-polarised) on 4 vCPUs (Intel Xeon).", "Our DFT code, DD-RSH-CAM further relaxation of a supercell's atoms, 10 runs (1 k-point): from 2.5 min (54 atoms, 1 step) to 56 min (55 atoms, spin-polarised, 2 steps) on 4 vCPUs (Intel Xeon), summing to 3.2 h.", "Its runs, timed or not, include those on the perfect crystal, and the semilocal search for the defect's structures."]}}